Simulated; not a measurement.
{"material": "amorphous Ca₀.₅Ti₀.₅O₁.₀₉N₀.₂₇ on 4H-SiC", "family": "amorphous insulators on GaN and silicon carbide", "design": {"channel": "4H-SiC", "host": "Ti", "guest": "Ca", "share": 0.5, "nitrogen": 0.2}, "what": "one cell of amorphous Ca₀.₅Ti₀.₅O₁.₀₉N₀.₂₇", "formula": "Ca23Ti23N12O51", "method": "Quenched from the melt with the learned potential PET-MAD, which also gave the vibrations, and relaxed with its cell in r²SCAN (our DFT code). The gap with vibrations is from one snapshot, so its difference from the gap at rest is noisy. A gap is at Γ. It passes over one filled level for every 20 anions, and up to as many empty ones that are spread over fewer than ten atoms. The optical permittivity is from r²SCAN in VASP.", "check_against_measurements": {"summary": "Barriers for holes were compared with 18 photoemission values from three groups, mostly of simple oxides on GaN. A change of insulator within one group's values was 0.63 eV off, against 1.03 eV for predicting no change, but among the metal oxides alone it was hardly better than predicting no change. Barriers for electrons failed the same check (1.6 eV off, no better than no change), and oxynitrides, the interface's own dipole and the other properties are unchecked.", "properties": {"barrier for holes": {"bar": "missed, with an error in a change of 0.63 eV, where 0.5 was allowed and predicting no change gives 1.03", "least_change_taken_as_resolved": "0.65 eV"}}, "failed": {"barrier for electrons": "an error in a change of 1.63 eV, against a bar of 0.50 and 1.60 for predicting no change"}}, "known_limit": "Against 12 measured cases on GaN and SiC, ten of this method's conduction edges were within about 0.8 eV, as often high as low. MgO's was about 3 eV too low, and that of an oxide of Al and Ti 1.5 eV too high. So a change in the barrier for electrons between insulators was no better than predicting none.", "caveats": ["By our own rule, a cell is partly crystallised if its cations' strongest Bragg peak is over half a perfect crystal's. Glassy ones have 0.15 to 0.4 of it, and some lie between.", "The hybrid's gaps of these glasses can miss those of real films by about 2 eV either way. Silica's is 9.9 eV against a measured 8.9 (Afanas'ev and Stesmans, 2000), and MgO's barriers on GaN are 2.3 eV for holes and 0.1 for electrons, against a measured 1.2 and 2.8 (Supardan and colleagues, 2019)."], "quench_ps": 13.8, "partly_crystallised": false, "density_g_cm3": 2.982, "optical_permittivity_zz": 3.785, "gap_ev": {"r2scan": 3.298, "hse06": 4.275, "dielectric_dependent_pbe0": 5.157, "dielectric_dependent_pbe0_with_vibrations": 4.576}, "cations": {"Ca": {"anions_around": 5.652, "median_bond_angstrom": 2.378}, "Ti": {"anions_around": 4.348, "median_bond_angstrom": 1.864}}, "largest_force_left_ev_angstrom": 0.107, "structure_from_learned_potential": {"lattice_angstrom": [[11.941, 0.0, 0.0], [0.0, 11.941, 0.0], [0.0, 0.0, 11.941]], "sites_fractional": [["Ti", 0.4602, 0.8153, 0.6543], ["O", 0.8451, 0.1235, 0.443], ["N", 0.149, 0.3738, 0.3736], ["Ti", 0.7928, 0.3584, 0.5951], ["Ca", 0.9385, 0.0275, 0.2923], ["Ti", 0.1842, 0.2654, 0.6776], ["O", 0.8037, 0.9936, 0.6599], ["Ca", 0.4779, 0.604, 0.5149], ["Ca", 0.0823, 0.8899, 0.031], ["O", 0.3006, 0.17, 0.3685], ["Ca", 0.5499, 0.3267, 0.3731], ["N", 0.8072, 0.2324, 0.6861], ["Ti", 0.2917, 0.4644, 0.341], ["Ca", 0.9955, 0.267, 0.1318], ["Ca", 0.2246, 0.9328, 0.7456], ["Ca", 0.8371, 0.7696, 0.0918], ["Ti", 0.6739, 0.7708, 0.8181], ["Ti", 0.0883, 0.6963, 0.8548], ["Ca", 0.0005, 0.531, 0.0347], ["O", 0.3653, 0.698, 0.6527], ["O", 0.6433, 0.0496, 0.1003], ["O", 0.0315, 0.7046, 0.7122], ["O", 0.4029, 0.8987, 0.2865], ["Ti", 0.0442, 0.1269, 0.899], ["O", 0.1298, 0.0324, 0.43], ["O", 0.062, 0.9535, 0.648], ["Ca", 0.4606, 0.6651, 0.9604], ["O", 0.4342, 0.4103, 0.5006], ["O", 0.2803, 0.3417, 0.8052], ["N", 0.9336, 0.8594, 0.4371], ["N", 0.7409, 0.4631, 0.6965], ["O", 0.116, 0.3605, 0.0089], ["O", 0.8285, 0.1655, 0.1755], ["O", 0.3848, 0.0391, 0.0743], ["Ti", 0.6239, 0.4846, 0.7927], ["O", 0.3456, 0.0529, 0.8429], ["Ti", 0.0692, 0.5078, 0.2914], ["N", 0.5348, 0.8348, 0.7944], ["O", 0.673, 0.7698, 0.1896], ["Ca", 0.5474, 0.9681, 0.9467], ["O", 0.3648, 0.4816, 0.9546], ["Ti", 0.3162, 0.1233, 0.9704], ["N", 0.1313, 0.5488, 0.8757], ["Ti", 0.9884, 0.713, 0.4109], ["Ti", 0.7025, 0.0848, 0.4458], ["Ti", 0.2089, 0.4309, 0.9199], ["N", 0.2053, 0.422, 0.6145], ["Ti", 0.3587, 0.8988, 0.1406], ["O", 0.6161, 0.0934, 0.8134], ["Ca", 0.8851, 0.5959, 0.6538], ["O", 0.3359, 0.2277, 0.634], ["O", 0.0731, 0.164, 0.2615], ["Ca", 0.7476, 0.8154, 0.5227], ["O", 0.7252, 0.3937, 0.4492], ["O", 0.5607, 0.7728, 0.5528], ["Ti", 0.0854, 0.4064, 0.5139], ["N", 0.7592, 0.5551, 0.2303], ["O", 0.9268, 0.1968, 0.9599], ["O", 0.6893, 0.9455, 0.4008], ["O", 0.1018, 0.238, 0.5411], ["N", 0.133, 0.774, 0.4604], ["O", 0.5833, 0.3938, 0.9152], ["Ca", 0.3231, 0.9968, 0.4299], ["O", 0.4, 0.2535, 0.9724], ["O", 0.02, 0.6698, 0.2683], ["O", 0.3743, 0.9444, 0.6134], ["O", 0.0505, 0.5545, 0.4609], ["O", 0.8567, 0.4601, 0.9515], ["Ca", 0.1985, 0.6396, 0.5823], ["Ca", 0.958, 0.1213, 0.6062], ["Ca", 0.7178, 0.4441, 0.0635], ["Ti", 0.1578, 0.1959, 0.3806], ["N", 0.4801, 0.4422, 0.729], ["O", 0.3153, 0.5956, 0.4211], ["Ca", 0.8246, 0.0326, 0.0115], ["Ti", 0.7135, 0.1084, 0.6984], ["O", 0.9392, 0.4074, 0.5927], ["Ca", 0.5913, 0.9231, 0.2437], ["O", 0.622, 0.1502, 0.3284], ["Ca", 0.4589, 0.0936, 0.6954], ["O", 0.9859, 0.9888, 0.8867], ["O", 0.9753, 0.4389, 0.2003], ["O", 0.1646, 0.1018, 0.9964], ["Ca", 0.4586, 0.3921, 0.1069], ["Ti", 0.7515, 0.5366, 0.3836], ["O", 0.615, 0.1202, 0.5744], ["Ca", 0.9078, 0.3387, 0.8274], ["O", 0.6219, 0.3095, 0.1609], ["N", 0.2078, 0.533, 0.2291], ["Ti", 0.0677, 0.9082, 0.4994], ["O", 0.7382, 0.8554, 0.9293], ["O", 0.553, 0.5642, 0.1014], ["O", 0.2246, 0.8359, 0.1425], ["O", 0.8373, 0.6389, 0.4664], ["Ti", 0.3677, 0.3824, 0.6273], ["O", 0.9216, 0.9276, 0.1287], ["O", 0.9862, 0.7221, 0.9688], ["O", 0.7771, 0.7501, 0.7052], ["Ca", 0.9205, 0.8726, 0.7519], ["Ti", 0.6808, 0.1725, 0.184], ["Ca", 0.226, 0.7191, 0.2941], ["O", 0.4125, 0.4019, 0.2766], ["O", 0.4627, 0.8237, 0.0627], ["O", 0.625, 0.6242, 0.8606], ["Ti", 0.4307, 0.3739, 0.8674], ["O", 0.6078, 0.5947, 0.3755], ["N", 0.0755, 0.2047, 0.767], ["O", 0.1872, 0.8089, 0.8766], ["Ti", 0.6253, 0.6314, 0.2186]]}, "structure_after_r2scan": {"lattice_angstrom": [[11.771, -0.251, -0.004], [-0.251, 11.9, -0.317], [-0.004, -0.317, 11.966]], "sites_fractional": [["Ti", 0.4575, 0.8067, 0.67], ["O", 0.8275, 0.1252, 0.4433], ["N", 0.1502, 0.3702, 0.3652], ["Ti", 0.7806, 0.3716, 0.6301], ["Ca", 0.9235, 0.0358, 0.2859], ["Ti", 0.1767, 0.2623, 0.6769], ["O", 0.7883, 0.9978, 0.6569], ["Ca", 0.4755, 0.5955, 0.5151], ["Ca", 0.0847, 0.8946, 0.0384], ["O", 0.3181, 0.1715, 0.3616], ["Ca", 0.4719, 0.2765, 0.3223], ["N", 0.7841, 0.2383, 0.7045], ["Ti", 0.2867, 0.4632, 0.3238], ["Ca", 0.1445, 0.3018, 0.1558], ["Ca", 0.2026, 0.913, 0.7379], ["Ca", 0.8251, 0.7788, 0.0582], ["Ti", 0.6885, 0.7728, 0.8205], ["Ti", 0.0858, 0.701, 0.8557], ["Ca", 0.0191, 0.5426, 0.0497], ["O", 0.3595, 0.6882, 0.6512], ["O", 0.6443, 0.0177, 0.1051], ["O", 0.0342, 0.7422, 0.7215], ["O", 0.4078, 0.92, 0.2868], ["Ti", 0.0538, 0.1508, 0.9057], ["O", 0.1618, 0.0241, 0.4291], ["O", 0.0476, 0.9696, 0.6372], ["Ca", 0.4857, 0.6645, 0.9708], ["O", 0.4101, 0.4059, 0.4479], ["O", 0.2701, 0.3352, 0.7937], ["N", 0.933, 0.8679, 0.4176], ["N", 0.7799, 0.4827, 0.7489], ["O", 0.1436, 0.4028, 0.0016], ["O", 0.8111, 0.168, 0.1828], ["O", 0.3809, 0.0395, 0.051], ["Ti", 0.7215, 0.5054, 0.8891], ["O", 0.2909, 0.0657, 0.8284], ["Ti", 0.0568, 0.501, 0.2957], ["N", 0.5353, 0.8023, 0.8137], ["O", 0.7006, 0.7413, 0.1915], ["Ca", 0.5468, 0.96, 0.9475], ["O", 0.3654, 0.5084, 0.9125], ["Ti", 0.3202, 0.139, 0.9569], ["N", 0.0978, 0.5434, 0.8405], ["Ti", 0.973, 0.716, 0.4049], ["Ti", 0.6829, 0.0803, 0.4491], ["Ti", 0.2114, 0.4546, 0.8843], ["N", 0.202, 0.4156, 0.6045], ["Ti", 0.3594, 0.9121, 0.1431], ["O", 0.5931, 0.0838, 0.8146], ["Ca", 0.9044, 0.6074, 0.6532], ["O", 0.3138, 0.207, 0.6035], ["O", 0.084, 0.1534, 0.2647], ["Ca", 0.7426, 0.8212, 0.5271], ["O", 0.7044, 0.413, 0.4994], ["O", 0.5585, 0.7706, 0.5662], ["Ti", 0.078, 0.3925, 0.509], ["N", 0.7567, 0.5044, 0.2605], ["O", 0.9347, 0.2171, 0.9668], ["O", 0.6749, 0.9375, 0.4026], ["O", 0.0891, 0.2287, 0.5293], ["N", 0.1186, 0.7698, 0.4677], ["O", 0.5806, 0.4325, 0.9052], ["Ca", 0.3547, 0.0099, 0.4478], ["O", 0.4202, 0.2568, 0.9243], ["O", 0.008, 0.6563, 0.2659], ["O", 0.3753, 0.9355, 0.6344], ["O", 0.0383, 0.5413, 0.4618], ["O", 0.8359, 0.4597, 0.9779], ["Ca", 0.1985, 0.63, 0.5685], ["Ca", 0.9356, 0.1338, 0.6068], ["Ca", 0.8119, 0.3552, 0.1358], ["Ti", 0.1678, 0.178, 0.386], ["N", 0.468, 0.406, 0.6839], ["O", 0.3173, 0.6018, 0.4084], ["Ca", 0.8349, 0.0481, 0.015], ["Ti", 0.6922, 0.1066, 0.7022], ["O", 0.9332, 0.3937, 0.5982], ["Ca", 0.5933, 0.8843, 0.2384], ["O", 0.5994, 0.1359, 0.3322], ["Ca", 0.4345, 0.1088, 0.7087], ["O", 0.0084, 0.0036, 0.8971], ["O", 0.9853, 0.4135, 0.1868], ["O", 0.178, 0.1675, 0.0101], ["Ca", 0.4785, 0.3889, 0.0733], ["Ti", 0.7394, 0.5311, 0.4104], ["O", 0.5923, 0.1106, 0.5789], ["Ca", 0.9276, 0.3558, 0.8311], ["O", 0.6039, 0.2778, 0.1516], ["N", 0.1903, 0.5341, 0.2259], ["Ti", 0.0672, 0.9143, 0.4918], ["O", 0.7571, 0.8868, 0.9078], ["O", 0.5361, 0.5634, 0.1222], ["O", 0.2239, 0.8424, 0.1507], ["O", 0.8368, 0.6478, 0.4768], ["Ti", 0.359, 0.3602, 0.5808], ["O", 0.9192, 0.9352, 0.1224], ["O", 0.9902, 0.7216, 0.9778], ["O", 0.7845, 0.753, 0.7017], ["Ca", 0.9143, 0.8967, 0.7557], ["Ti", 0.6613, 0.1481, 0.1896], ["Ca", 0.2213, 0.7215, 0.2952], ["O", 0.3565, 0.3707, 0.2163], ["O", 0.4669, 0.827, 0.0784], ["O", 0.6925, 0.6576, 0.9238], ["Ti", 0.4407, 0.391, 0.8311], ["O", 0.6098, 0.6082, 0.379], ["N", 0.059, 0.2157, 0.7648], ["O", 0.1961, 0.806, 0.8879], ["Ti", 0.6441, 0.6052, 0.2234]]}, "run_times": ["r²SCAN and HSE06 on the channel's crystal in our DFT code (8 atoms): 8 s on 16 vCPUs (Intel Xeon).", "melt, quench and vibrations of the glass with PET-MAD, 6 runs (109 atoms): 1,620 to 3,304 s each on 4 vCPUs (AMD EPYC).", "r²SCAN relaxation of the glass in our DFT code, 6 runs (109 atoms): 229 to 858 s each on 16 vCPUs (Intel Xeon).", "levels of the glass in our DFT code, once with HSE06 and twice with dielectric-dependent PBE0, 6 runs (109 atoms): 409 to 822 s each on 16 vCPUs (Intel Xeon).", "melt and quench of the insulator on the channel with PET-MAD, 10 runs (283 atoms): 1,119 to 1,711 s each on 16 vCPUs (AMD EPYC).", "r²SCAN relaxation of the stack in our DFT code, 10 runs (379 atoms): 227 to 653 s each on 16 vCPUs (Intel Xeon)."]}